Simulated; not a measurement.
{"formula": "Sr4Tl3Pb", "space_group": "I4/mmm", "property": "plasma frequency and Fermi velocity", "method": {"name": "r²SCAN", "program": "The DFT code and BoltzTraP2 26.3.1", "known_error": "In our tests on 28 metals, its plasma frequencies missed the measured ones by 13% in the median and were mostly too high, most of all in the magnets Fe and FeSn, at 1.7 and 2.6 times the measured."}, "notes": ["BoltzTraP2 interpolated the bands from 693 irreducible k-points. The sums over the Fermi surface are at 300 K, without spin–orbit coupling. The plasma frequency is Drude's, unscreened. All electrons are taken to have one mean free path λ, which isn't calculated. Correlations that make electrons heavier are left out.", "These are the figures of the magnetic order that is given, and can change much with that order."], "caution": "The crystal's structure or ground state is in some doubt; see the notes after the results.", "values": {"plasma_frequency_eV": 3.8, "rms_fermi_velocity_1e5_m_per_s": 6.28, "resistivity_times_mean_free_path_1e-16_ohm_m2": 23.8, "lowest_plasma_frequency_eV": 3.21, "highest_plasma_frequency_eV": 4.76, "resistivity_times_mean_free_path_along_best_axis_1e-16_ohm_m2": 17.0, "resistivity_times_mean_free_path_along_worst_axis_1e-16_ohm_m2": 29.9}, "structure": {"cell": {"a": 5.753, "c": 16.441}, "sites": [["Sr", "8g", 0, 0.5, 0.1255], ["Tl", "2a", 0, 0, 0], ["Tl", "4e", 0, 0, 0.248], ["Pb", "2b", 0, 0, 0.5]], "relaxed_in": "r²SCAN", "starting_structure": "a calculated one from the Alexandria database"}, "ground_state": {"method": "r²SCAN", "program": "dft", "energy_above_hull_meV_per_atom": 12, "magnetic_order": "antiferromagnetic"}, "notes_on_the_results": {"notes": ["The plasma frequency is 3.21 eV in the ab plane and 4.76 along c, with a root mean square of 3.80. On their own k-mesh, these sums have 0.48 states per eV and atom at the Fermi level.", "The resistivity times λ is 29.9 × 10⁻¹⁶ Ω m² in the ab plane and 17.0 along c, with a harmonic mean of 23.8.", "The remaining notes are on the crystal's structure and ground state.", "Only some starts reach its moments, and DFT often gives such a metal moments that the real one lacks, so this one's may not be real."]}, "run_times": {"this_property": ["r²SCAN single point with band energies, 9 runs (16 atoms, 196 k-points, spin-polarised): from 40 s (bands at 24 k-points) to 3.5 min (bands at 288 k-points) on 16 vCPUs (Intel Xeon), summing to 16 min.", "BoltzTraP2, band interpolation and Boltzmann transport, 5 runs (16 atoms, 24 bands): from 7 s (50 irreducible k-points) to 20 s (693 irreducible k-points) on 4 vCPUs (AMD EPYC), summing to 57 s.", "Together these used 4.4 vCPU-hours."]}}